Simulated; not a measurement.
{"property": "XPS core-level shifts at a defect", "host": "α-quartz SiO₂", "formula": "SiO2", "space_group": "P3_221", "defect": "Sn on a site of Si next to an interstitial O", "symbol": "Sn_Si–O_i(0)", "charge": 0, "series": ["Core-level shifts of Sn in α-quartz SiO₂", "Core-level shifts of the host's atoms around a guest on a site of Si next to an interstitial O in α-quartz SiO₂"], "method": "Every value is calculated by DFT, and not measured, in the plane-wave PAW program VASP 6.6.1. The cell has 144 sites, on a lattice from r²SCAN in our DFT code, with one mean-value k-point, a cutoff of 410 eV and the PAW files O, Si_GW and Sn_d. The start is the lowest state of this charge in an earlier search of many sites, shapes and spins, in r²SCAN and HSE06. Its relaxation is in the meta-GGA r²SCAN, as a closed shell. That state's bonds, charges and core levels are used to choose at most three atoms, within 5.5 Å of the defect. On that structure, r²SCAN, the screened hybrid HSE06 and the GGA PBEsol give each one's binding energy as the difference of two total energies (ΔSCF), without and with a whole core hole. Its electron leaves the cell, the valence electrons relax, and the atoms and the other core electrons are held. The hole has no spin, and there is no spin–orbit coupling. Such an energy holds a constant of the PAW file, so only its shift is given, from a reference in the same supercell. Our own code aligns each cell with the perfect one by its far atoms' core levels, and takes out the potential of a charged defect's images, as Kumagai and Oba's point charges (Phys. Rev. B 89, 195205) in the crystal's calculated static permittivity. Bader charges are from critic2, with the smooth valence density summed in the whole density's basins, so they can differ from all-electron ones. The warm-ups start from neutral atoms' density, which in a charged cell draws a harmless warning from VASP's mixer (BRMIX).", "definitions": "A positive shift is to a higher binding energy. It's that between two peaks of one sample, with one Fermi level, in the limit of few defects. A defect that moves the Fermi level also moves all the peaks together, which isn't counted. A charged defect's own potential is counted, with no screening by free carriers or by a nearby defect of the other sign. The initial-state part is from the Kohn–Sham core level in the ground state, and the screening part is the rest, which is negative where the electrons screen the hole better than at the reference. The final state is the one that an SCF with a closed shell reached, and there are no satellites, widths or intensities. Few atoms lie beside a dilute defect, so a shift doesn't show that its peak could be seen. A small v is a vacancy.", "lab_check": "This method missed its lab check, whose mark was a mean miss of 25%. On 36 shifts of a host's atom with one or two known bonds changed, r²SCAN's mean miss was 0.63 eV, or 56% of the measured shifts' mean size (59% in HSE06 and 52% in PBEsol). Of the 34 that were measured at 0.3 eV or more, it gave 33 the right sign and 1 almost no shift, but it gave the smaller shift of Si–H in silicon the wrong sign. All are lines of O, C, Si, Ge or As, so no metal's line was checked, and none was measured at a lone defect in a bulk crystal. They are of the same bond at a surface, at an interface or in a film, where its strain, screening and charge differ. Our shift was too large in 13 of the 14 where our defect was charged (mostly O–H), and too small in 15 of the 22 where it was neutral. On 6 shifts between two forms of a guest, mostly in heavily doped or implanted samples, r²SCAN's mean miss was 2.55 eV (89%), with every sign right. Most of that miss is from two shifts in SiO₂ between forms of opposite charge, which it made about 2.5 times too large.", "known_error": "In our tests in r²SCAN, a cell about twice as large moved 35 shifts at 16 charged defects by a mean 0.02 eV (1.5% of their mean size) and at most 0.08, and 12 shifts at 6 neutral ones by a mean 0.04 eV (6%) and at most 0.15, at a deep defect in silicon. A cutoff of 600 eV with harder PAW files for the light elements moved 20 shifts by a mean 0.01 eV (0.7%). Like atoms' core levels in the perfect cells differ by up to 0.04 eV, and mostly by under 0.01, so a shift of under 0.1 eV means little. Searching 61 defects again, with three times the random moves, found a lower state at 7 of their 183 stable charges (4%).", "lines": [{"line": "Sn 3d", "atom": "Sn1", "which": "the defect's own Sn", "neighbours_in_r²SCAN": "5 O at 1.92 to 2.39 Å", "Bader_charge_in_r²SCAN_e": 2.52, "against": "the line of Sn_Si(0) in the same crystal", "shift_eV": {"r²SCAN": 0.05, "HSE06": 0.06, "PBEsol": 0.0}, "agreement_between_methods": "The three methods agree that it's within 0.1 eV of zero. They span 0.06 eV.", "parts_in_r²SCAN_eV": {"initial_state": 0.1, "screening": -0.05}, "alignment_and_images_included_in_r²SCAN_eV": 0.04, "reference_sites_in_r²SCAN": [{"neighbours": "4 O at 1.91 to 1.92 Å", "Bader_charge_e": 2.53}]}, {"line": "O 1s", "atom": "O2", "which": "part of the defect itself, on no site of O's own or sharing one", "neighbours_in_r²SCAN": "1 O at 1.52 Å and 1 Sn at 1.97 Å", "Bader_charge_in_r²SCAN_e": -0.63, "against": "the line of O in the perfect crystal", "note": "With the hole the lowest empty level lies only 0.17 eV in PBEsol above the highest filled one, at this k-point. So some charge may have fallen towards that hole, or another final state may lie close by, and this shift is less sure.", "shift_eV": {"r²SCAN": 0.43, "HSE06": 0.63, "PBEsol": 0.41}, "agreement_between_methods": "The three methods agree on the sign. They span 0.22 eV, or 45% of their mean size.", "parts_in_r²SCAN_eV": {"initial_state": 1.49, "screening": -1.06}, "alignment_and_images_included_in_r²SCAN_eV": 0.12, "reference_sites_in_r²SCAN": [{"neighbours": "2 Si at 1.61 to 1.62 Å", "Bader_charge_e": -1.62}]}, {"line": "O 1s", "atom": "O3", "which": "of the O at and around the defect, the one with the largest initial-state shift, which is bonded to the defect's own O", "neighbours_in_r²SCAN": "1 O at 1.52 Å, 1 Si at 1.66 Å and 1 Sn at 2.39 Å", "Bader_charge_in_r²SCAN_e": -0.86, "against": "the line of O in the perfect crystal", "shift_eV": {"r²SCAN": 1.0, "HSE06": 1.13, "PBEsol": 0.95}, "agreement_between_methods": "The three methods agree on the sign. They span 0.18 eV, or 18% of their mean size.", "parts_in_r²SCAN_eV": {"initial_state": 1.69, "screening": -0.69}, "alignment_and_images_included_in_r²SCAN_eV": 0.12, "reference_sites_in_r²SCAN": [{"neighbours": "2 Si at 1.61 to 1.62 Å", "Bader_charge_e": -1.62}]}], "structure_in_r²SCAN": {"shape": "One Sn lies on a 4-fold site of Si, with 5 O at 1.92 to 2.39 Å. One O lies 0.92 Å from a 2-fold site of O, with 1 O at 1.52 Å and 1 Sn at 1.97 Å. Those two atoms are 1.97 Å apart.", "largest_force_eV_per_Å": 0.03, "triplet_above_the_closed_shell_at_this_structure_and_k_point_eV": 3.53, "nearest_and_most_shifted_atoms": {"columns": "atom, x, y and z (Å from the defect's middle), Bader charge (e), and initial-state shift (eV; O 1s, Si 2p and Sn 3d) from its own site in the perfect crystal, or for one of the defect's own atoms from its reference", "rows": ["Sn1 -0.985 -0.015 -0.001 +2.52 +0.10", "O2 0.986 0.016 0.001 -0.63 +1.49", "O3 0.849 0.797 1.296 -0.86 +1.69", "O4 -1.556 1.745 -0.502 -1.42 +0.11", "O5 -1.912 -0.618 1.566 -1.42 +0.15", "O6 -1.163 -1.388 -1.348 -1.43 -0.09", "Si7 1.757 -0.243 2.223 +3.22 +0.12", "O8 1.649 0.811 -2.422 -1.61 -0.11", "O9 3.151 -0.517 1.478 -1.61 +0.15", "O10 3.465 1.311 -0.486 -1.61 -0.04", "O11 0.928 -2.871 -0.490 -1.61 -0.07", "Si12 2.542 1.920 -1.667 +3.23 -0.01", "O13 0.972 -1.608 2.548 -1.61 +0.27", "Si14 4.024 -0.038 0.191 +3.23 +0.03", "Si15 0.019 -2.411 -1.755 +3.22 -0.21", "Si16 -2.528 2.127 -1.735 +3.22 -0.12", "O17 -3.348 0.820 -2.218 -1.62 +0.14", "O18 -0.728 -3.712 -2.315 -1.62 -0.16"]}, "references": {"Sn_Si(0)": "One Sn lies on a 4-fold site of Si, with 4 O at 1.91 to 1.92 Å."}, "primitive_cell_Å": ["4.9192 0.0000 0.0000", "-2.4596 4.2602 0.0000", "0.0000 0.0000 5.4160"], "supercell_matrix": [[-2, 1, 0], [-2, -3, 0], [2, 1, 2]], "nearest_image_Å": 13}, "run_times": ["r²SCAN relaxation in VASP, with core levels and a triplet's single point (145 atoms): 1,218 s on 16 vCPUs (AMD EPYC).", "r²SCAN relaxation of the perfect cell in VASP, with core levels and Bader charges (144 atoms): 271 s on 16 vCPUs (Intel Xeon).", "r²SCAN relaxation in VASP, with core levels, a triplet's single point and Bader charges (144 atoms): 1,082 s on 16 vCPUs (AMD EPYC).", "r²SCAN single point in VASP, and its Bader charges in critic2, 3 runs (144 to 145 atoms): 191 to 233 s each on 16 vCPUs (AMD EPYC, Intel Xeon).", "r²SCAN single points without a core hole and with each, in VASP, from a semilocal warm-up, 3 runs (144 to 145 atoms): 248 to 366 s each on 16 vCPUs (AMD EPYC).", "HSE06 single point without a core hole, in VASP, from a semilocal warm-up, 3 runs (144 to 145 atoms): 608 to 798 s each on 16 vCPUs (AMD EPYC, Intel Xeon).", "HSE06 single point with a core hole, in VASP, from a semilocal warm-up, 5 runs (144 to 145 atoms): 743 to 1,138 s each on 16 vCPUs (AMD EPYC).", "PBEsol single points without a core hole and with each, in VASP, from a semilocal warm-up, 3 runs (144 to 145 atoms): 157 to 557 s each on 16 vCPUs (AMD EPYC).", "PBEsol single point without a core hole, in VASP, from a semilocal warm-up (144 atoms): 74 s on 16 vCPUs (Intel Xeon)."]}